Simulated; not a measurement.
{"material": "amorphous SiO₂/largely crystalline HfO₂ with an oxide layer of 75% B and 25% Sn", "family": "dipole layers between amorphous silica and largely crystalline hafnia", "design": {"dopant": "Sn", "codopant": "B", "share": 75}, "added_cations_1e14_per_cm2": {"B": 5.44, "Sn": 1.81}, "method": "Learned potentials made this structure. NEP89 quenched the two films, and PET-MAD relaxed them, and then, with every mass set to 25 u, melted the middle of the stack at 5000 K, held it at 3200 K for 4.5 ps, cooled it to 1400 K in 9 ps and then to 100 K, and relaxed it. r²SCAN at 500 eV (PAW, Γ point, dipole correction) then relaxed it for up to 12 steps, towards 0.12 eV/Å. Atoms tagged 0 stayed where the potentials put them, and those tagged 2 moved as one body. The undoped stacks' and crystalline oxides' values were calculated beforehand in the DFT code, with the same PAW files. A threshold shift is the vacuum step of a blank, which is the same stack with a layer of HfO₂, less this stack's.", "check_against_measurements": "This method missed its check: for six elements, differences between mean shifts were 0.32 V off, where 0.25 was allowed and predicting no change gives 0.44. That supports a large change's direction, and not its size. The other quantities are unchecked. No measured shift was compared for B. No measured shift was compared for Sn.", "limits": "There is no silicon channel, gate metal or fixed charge, and the layer was put at the interface by hand. The potentials have no explicit long-range electrostatics. PET-MAD's energies favour large dipoles more than r²SCAN's do, so it probably exaggerates differences between layers. The slab's free faces can set its gap. The melt's height is fixed by an assumed volume for each oxide, which the added thickness mostly repeats.", "note": "This is one small glass. Its step scatters from glass to glass by 0.6 to 1.2 V, depending on the layer, so only the mean of many is a prediction. A state's shares are as the DFT code divides it among the atoms, and another division would give other shares.", "zero_of_the_shifts": "The blank only adds HfO₂ to HfO₂, which should shift nothing, yet its vacuum step lies 0.26 ± 0.05 V from that of the stack with no layer, for an unknown cause. So the zero of these shifts is unsure by about that much, and those from the blank were mostly more negative than the measured ones. This layer's mean shift is negative from the blank and positive from the stack with no layer, so the calculation doesn't show which way it moves a threshold.", "threshold_shift_of_all_cells_V": {"mean": -0.013, "standard_error": 0.08, "cells": 111, "mean_from_the_stack_with_no_layer": 0.24}, "r2SCAN": {"vacuum_step_hafnia_less_silica_eV": -2.074, "slab_gap_eV": 3.117, "highest_filled_state_shares": {"Si": 0.01, "O": 0.95, "Hf": 0.02, "B": 0.02, "Sn": 0.0}, "lowest_empty_state_shares": {"Si": 0.01, "O": 0.51, "Hf": 0.23, "B": 0.0, "Sn": 0.24}, "threshold_shift_V": 0.099, "largest_force_left_eV_per_angstrom": 0.079, "dopants": {"B": {"effective_coordination_number": 3.1, "oxygen_bond_angstrom": 1.38, "share_of_its_oxygens_on_Si": 0.44, "share_of_its_oxygens_on_Hf": 0.61}, "Sn": {"effective_coordination_number": 5.46, "oxygen_bond_angstrom": 2.086, "share_of_its_oxygens_on_Si": 0.33, "share_of_its_oxygens_on_Hf": 0.92}}, "Si_O_Si_bridges": 39, "oxygens_on_one_Si": 18, "O_O_bonds": 0}, "structure_from_the_learned_potentials": {"cell_angstrom": [10.5, 10.5, 29.0], "elements": "Si Si O O O Si O Si Si O O Si O O Si O O O O O O Si O O Si Si Si Si O O O Si O O O O Si O Si O O O O O Si O O O Si O O Si O Si O O Si O O O Si O Si O O O O O Si O Si O O O O Hf O Hf O Hf O O Hf O Hf Hf O O Hf O O O Hf O Hf O Hf O O O Hf O Hf O Hf Hf O Hf O O O O O O O O O O O O Hf O O O O Hf Hf O O Hf O O O Hf Hf Hf O Hf O O Hf O O O B O O O O B O B O B O O Sn O O Sn O B O O B", "tags": "011011000100011110110110101111011001110111111100100100111010000011000100212111112222122221121212211111221112212111212121221212121222212221112211111111111111111111111", "positions_angstrom": [[5.265, 9.789, 6.351], [7.531, 5.788, 9.386], [9.337, 7.286, 12.794], [4.364, 3.748, 6.756], [8.622, 5.345, 10.509], [1.636, 5.789, 12.502], [2.082, 4.79, 7.406], [4.171, 7.804, 8.364], [0.012, 1.104, 7.078], [2.732, 9.921, 12.459], [4.382, 6.175, 8.084], [0.307, 8.926, 6.086], [2.952, 1.602, 7.561], [9.655, 1.897, 13.642], [9.413, 8.37, 11.55], [7.264, 2.763, 10.564], [5.406, 3.29, 16.173], [5.263, 8.869, 7.728], [5.316, 1.379, 18.457], [9.015, 1.303, 11.123], [6.665, 4.502, 8.877], [5.386, 7.585, 10.953], [1.796, 2.936, 9.298], [0.81, 10.486, 6.19], [10.092, 2.01, 12.096], [8.231, 9.89, 6.323], [1.576, 8.797, 12.668], [4.572, 4.124, 15.032], [2.793, 4.664, 12.374], [1.009, 1.285, 11.901], [0.596, 0.721, 8.576], [4.97, 1.865, 16.89], [2.446, 6.192, 16.399], [3.448, 6.298, 5.715], [4.139, 8.991, 5.425], [2.967, 3.63, 15.159], [2.536, 0.86, 11.69], [5.463, 0.682, 15.954], [2.056, 1.378, 8.894], [4.751, 5.742, 15.095], [9.242, 8.071, 9.953], [0.806, 8.892, 14.101], [6.508, 6.812, 10.098], [3.493, 2.052, 12.177], [10.118, 4.744, 10.502], [10.221, 3.534, 11.57], [1.498, 8.148, 5.295], [10.365, 4.466, 8.883], [9.129, 3.155, 18.814], [6.758, 9.815, 5.665], [2.825, 8.132, 7.506], [5.98, 3.358, 9.792], [8.307, 6.558, 8.176], [2.994, 7.885, 5.898], [4.126, 7.925, 9.955], [2.788, 0.6, 10.094], [4.027, 3.586, 12.212], [8.932, 0.849, 6.715], [0.439, 8.955, 11.548], [9.318, 9.075, 5.397], [3.603, 5.219, 6.976], [0.397, 2.699, 6.968], [4.455, 2.186, 7.362], [5.073, 0.924, 6.526], [4.865, 3.887, 10.852], [0.72, 5.785, 11.154], [5.297, 2.321, 8.762], [10.45, 8.149, 7.505], [1.056, 3.74, 8.076], [2.322, 7.315, 12.644], [9.045, 8.014, 8.334], [8.076, 9.159, 7.756], [2.143, 5.72, 23.645], [3.142, 8.519, 15.301], [9.138, 5.72, 23.642], [6.8, 9.756, 15.595], [9.519, 7.155, 19.12], [3.911, 5.577, 19.572], [8.365, 8.262, 15.861], [7.239, 0.378, 19.37], [9.131, 2.91, 23.701], [2.137, 0.469, 23.651], [0.389, 1.761, 23.279], [0.393, 0.508, 21.695], [2.048, 3.22, 18.402], [9.145, 9.599, 22.182], [9.143, 0.471, 23.653], [0.388, 3.234, 21.893], [3.89, 7.009, 23.277], [2.269, 1.117, 15.154], [3.693, 4.275, 18.2], [5.64, 8.159, 23.704], [7.543, 5.945, 19.458], [5.636, 0.469, 23.638], [3.362, 7.804, 17.186], [7.398, 0.502, 21.695], [2.141, 4.347, 22.174], [2.352, 1.57, 19.494], [7.77, 5.529, 17.535], [2.075, 4.535, 20.13], [1.182, 4.882, 15.87], [7.731, 10.148, 17.584], [9.136, 4.345, 22.175], [7.376, 5.756, 21.695], [0.672, 6.085, 19.52], [0.54, 0.415, 19.587], [0.744, 4.89, 17.969], [5.633, 4.349, 22.178], [2.143, 2.912, 23.702], [9.086, 4.496, 19.861], [2.14, 8.162, 23.703], [4.902, 6.804, 12.251], [7.985, 0.44, 14.547], [7.098, 7.824, 18.728], [7.395, 8.48, 21.892], [0.029, 2.372, 19.077], [5.636, 5.717, 23.656], [9.113, 9.997, 19.914], [3.878, 0.5, 21.69], [9.048, 3.611, 17.253], [5.641, 9.591, 22.174], [5.633, 2.91, 23.702], [9.554, 5.458, 15.834], [3.891, 8.476, 21.884], [5.538, 9.847, 20.018], [3.885, 1.76, 23.271], [1.386, 9.981, 15.853], [3.887, 3.224, 21.876], [5.833, 4.956, 19.982], [7.39, 7.009, 23.279], [0.393, 8.48, 21.882], [0.395, 5.757, 21.69], [7.383, 3.23, 21.883], [9.247, 8.699, 17.715], [0.393, 7.013, 23.273], [2.142, 9.598, 22.176], [3.894, 5.753, 21.693], [4.427, 7.426, 14.076], [0.279, 10.075, 17.814], [6.739, 0.645, 11.316], [7.386, 1.763, 23.273], [9.145, 8.159, 23.705], [2.084, 9.68, 20.133], [3.329, 2.028, 17.026], [2.454, 2.304, 15.845], [4.988, 3.701, 13.512], [2.36, 6.986, 19.052], [5.947, 9.023, 11.374], [10.161, 0.341, 15.4], [5.904, 7.839, 18.072], [7.91, 2.207, 19.223], [7.003, 9.829, 11.553], [0.312, 8.008, 16.458], [8.752, 4.899, 16.839], [4.849, 7.086, 18.582], [1.267, 2.905, 16.494], [9.847, 7.402, 14.74], [5.898, 8.608, 14.271], [2.99, 9.707, 17.672], [3.776, 0.15, 19.364], [8.243, 9.413, 11.91], [9.267, 0.881, 14.537], [5.515, 8.459, 16.948], [0.846, 5.68, 13.954], [7.686, 1.563, 11.022]]}, "structure_after_r2SCAN": {"cell_angstrom": [10.5, 10.5, 29.0], "elements": "Si Si O O O Si O Si Si O O Si O O Si O O O O O O Si O O Si Si Si Si O O O Si O O O O Si O Si O O O O O Si O O O Si O O Si O Si O O Si O O O Si O Si O O O O O Si O Si O O O O Hf O Hf O Hf O O Hf O Hf Hf O O Hf O O O Hf O Hf O Hf O O O Hf O Hf O Hf Hf O Hf O O O O O O O O O O O O Hf O O O O Hf Hf O O Hf O O O Hf Hf Hf O Hf O O Hf O O O B O O O O B O B O B O O Sn O O Sn O B O O B", "tags": "011011000100011110110110101111011001110111111100100100111010000011000100212111112222122221121212211111221112212111212121221212121222212221112211111111111111111111111", "positions_angstrom": [[5.265, 9.789, 6.351], [7.524, 5.792, 9.37], [9.334, 7.382, 12.733], [4.364, 3.748, 6.756], [8.614, 5.379, 10.504], [1.662, 5.945, 12.36], [2.082, 4.79, 7.406], [4.171, 7.804, 8.364], [0.012, 1.104, 7.078], [2.735, 10.054, 12.453], [4.382, 6.175, 8.084], [0.307, 8.926, 6.086], [2.952, 1.602, 7.561], [9.78, 2.112, 13.679], [9.423, 8.455, 11.495], [7.107, 2.868, 10.724], [5.522, 3.398, 15.969], [5.263, 8.869, 7.728], [5.436, 1.521, 18.247], [8.927, 1.481, 11.25], [6.665, 4.502, 8.877], [5.397, 7.616, 10.888], [1.794, 2.936, 9.294], [0.81, 10.486, 6.19], [10.107, 2.166, 12.101], [8.231, 9.89, 6.323], [1.599, 8.911, 12.579], [4.671, 4.262, 14.87], [2.781, 4.796, 12.283], [0.969, 1.359, 11.824], [0.596, 0.721, 8.576], [5.075, 1.98, 16.675], [2.55, 6.324, 16.18], [3.448, 6.298, 5.715], [4.139, 8.991, 5.425], [3.066, 3.766, 14.992], [2.518, 0.976, 11.668], [5.551, 0.788, 15.75], [2.056, 1.378, 8.894], [4.876, 5.871, 14.992], [9.255, 8.083, 9.933], [0.832, 8.976, 14.012], [6.494, 6.833, 10.03], [3.447, 2.191, 12.145], [10.128, 4.839, 10.468], [10.301, 3.676, 11.575], [1.498, 8.148, 5.295], [10.365, 4.466, 8.883], [9.262, 3.293, 18.599], [6.758, 9.815, 5.665], [2.825, 8.132, 7.506], [5.918, 3.403, 9.782], [8.307, 6.558, 8.176], [2.994, 7.885, 5.898], [4.098, 7.946, 9.948], [2.811, 0.637, 10.097], [3.996, 3.716, 12.109], [8.932, 0.849, 6.715], [0.445, 9.052, 11.479], [9.318, 9.075, 5.397], [3.603, 5.219, 6.976], [0.397, 2.699, 6.968], [4.455, 2.186, 7.362], [5.073, 0.924, 6.526], [4.731, 4.008, 10.702], [0.727, 5.934, 11.033], [5.297, 2.321, 8.762], [10.45, 8.149, 7.505], [1.056, 3.74, 8.076], [2.371, 7.45, 12.504], [9.045, 8.014, 8.334], [8.076, 9.159, 7.756], [2.291, 5.88, 23.422], [3.204, 8.649, 15.138], [9.287, 5.88, 23.419], [6.896, 9.872, 15.4], [9.617, 7.276, 18.969], [4.063, 5.692, 19.347], [8.435, 8.378, 15.728], [7.36, 0.537, 19.156], [9.28, 3.071, 23.478], [2.286, 0.63, 23.428], [0.538, 1.922, 23.056], [0.542, 0.668, 21.473], [2.182, 3.353, 18.19], [9.293, 9.759, 21.959], [9.292, 0.632, 23.43], [0.537, 3.395, 21.67], [4.039, 7.17, 23.055], [2.33, 1.24, 14.959], [3.831, 4.405, 17.97], [5.788, 8.32, 23.482], [7.674, 6.092, 19.238], [5.784, 0.63, 23.415], [3.468, 7.922, 17.013], [7.546, 0.663, 21.472], [2.29, 4.508, 21.951], [2.496, 1.715, 19.292], [7.864, 5.633, 17.338], [2.214, 4.68, 19.905], [1.29, 5.007, 15.675], [7.844, 10.309, 17.388], [9.284, 4.506, 21.953], [7.525, 5.916, 21.472], [0.799, 6.219, 19.295], [0.674, 0.566, 19.38], [0.863, 5.024, 17.757], [5.782, 4.51, 21.955], [2.291, 3.072, 23.479], [9.232, 4.636, 19.636], [2.289, 8.322, 23.481], [4.939, 6.818, 12.184], [8.093, 0.565, 14.38], [7.229, 7.97, 18.505], [7.543, 8.641, 21.67], [0.161, 2.512, 18.868], [5.784, 5.878, 23.433], [9.245, 10.14, 19.706], [4.027, 0.661, 21.467], [9.158, 3.726, 17.038], [5.79, 9.752, 21.952], [5.781, 3.07, 23.479], [9.632, 5.581, 15.641], [4.04, 8.637, 21.662], [5.661, 9.983, 19.793], [4.034, 1.921, 23.048], [1.478, 10.104, 15.705], [4.036, 3.384, 21.654], [5.966, 5.077, 19.788], [7.538, 7.17, 23.057], [0.542, 8.641, 21.66], [0.543, 5.918, 21.468], [7.531, 3.39, 21.66], [9.34, 8.846, 17.564], [0.542, 7.174, 23.05], [2.29, 9.758, 21.953], [4.043, 5.914, 21.471], [4.506, 7.539, 13.956], [0.425, 10.185, 17.648], [6.675, 0.71, 11.403], [7.534, 1.924, 23.051], [9.294, 8.32, 23.482], [2.228, 9.828, 19.914], [3.437, 2.135, 16.82], [2.535, 2.416, 15.655], [5.043, 3.861, 13.337], [2.492, 7.114, 18.829], [5.963, 9.053, 11.285], [10.23, 0.447, 15.333], [6.027, 7.973, 17.862], [8.039, 2.358, 19.022], [6.989, 9.886, 11.518], [0.377, 8.084, 16.355], [8.844, 5.008, 16.632], [4.996, 7.187, 18.37], [1.366, 3.024, 16.311], [9.905, 7.484, 14.636], [5.985, 8.722, 14.086], [3.115, 9.838, 17.473], [3.907, 0.287, 19.133], [8.253, 9.5, 11.82], [9.362, 1.032, 14.472], [5.613, 8.609, 16.759], [0.883, 5.845, 13.809], [7.586, 1.68, 11.155]]}, "run_times": ["melt and quench of 2 cells with the learned potential PET-MAD, 64 runs (165 atoms): 3,891 to 7,274 s each on 4 vCPUs (AMD EPYC).", "r²SCAN relaxation, 127 runs (165 atoms): 132 to 909 s each on 16 vCPUs (AMD EPYC, Intel Xeon).", "HSE06 single point, 4 runs (165 atoms): 714 to 772 s each on 16 vCPUs (Intel Xeon)."]}